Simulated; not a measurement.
{"formula": "Ca7Sn2GeN2", "space_group": "Cmmm", "property": "relaxed structure and formation energy", "method": {"name": "r²SCAN", "program": "dft", "known_error": "On alloys and other crystals with few anions or none in our tests, it missed measured formation enthalpies by 0.05 eV per atom and volumes by 1.5% on average. Its competing phases and elements may have used any of our builds. Put on one zero, their energies agreed within 0.13 meV per atom in nine of ten, but about one magnetic run in fifty ended in another state."}, "notes": ["A learned potential took the relaxation's first steps, and DFT finished it. No distortion of lower symmetry was looked for, except any that an order of spins or orbitals brings, so the crystal may be unstable against one.", "The values with spin–orbit coupling rest on a further run, with no atom moved. All the others leave it out.", "The hull is built from a list of measured and predicted phases of these elements, in the same method. Most of those were relaxed by a learned potential and then loosely by DFT, which in a few left the potential's cell as it was.", "The states at the Fermi level are averaged over about 0.1 eV.", "A label such as Ca1 counts that element's sites, in the structure's order.", "Our list of phases has no other structure of this formula, so none was compared."], "structure": {"cell": {"a": 4.789, "b": 23.941, "c": 4.895}, "sites": [["Ca", "2a", 0, 0, 0], ["Ca", "4i", 0, 0.1967, 0], ["Ca", "4i", 0, 0.4052, 0], ["Ca", "4j", 0, 0.091, 0.5], ["Sn", "4j", 0, 0.2917, 0.5], ["Ge", "2c", 0.5, 0, 0.5], ["N", "4i", 0, 0.1018, 0]], "relaxed_in": "r²SCAN", "before_relaxation": {"source": "a calculated one from the Open Quantum Materials Database", "space_group": "Cmmm", "cell": {"a": 4.816, "b": 23.918, "c": 4.904}, "sites": [["Ca", "2a", 0, 0, 0], ["Ca", "4i", 0, 0.1974, 0], ["Ca", "4i", 0, 0.4046, 0], ["Ca", "4j", 0, 0.0918, 0.5], ["Sn", "4j", 0, 0.2925, 0.5], ["Ge", "2c", 0.5, 0, 0.5], ["N", "4i", 0, 0.1022, 0]]}}, "values": {"formation_energy_eV_per_atom": -0.926, "energy_above_hull_meV_per_atom": 0, "cohesive_energy_eV_per_atom": 3.81, "band_gap_eV": 0.0, "states_at_fermi_level_per_eV_per_atom": 0.08, "unenhanced_sommerfeld_coefficient_mJ_per_K2_per_mol_of_atoms": 0.19, "density_g_per_cm3": 3.66, "volume_Å3_per_atom": 23.38, "magnetic_order": "none", "formation_energy_with_spin_orbit_eV_per_atom": -0.927, "band_gap_with_spin_orbit_eV": 0.0, "states_at_fermi_level_with_spin_orbit_per_eV_per_atom": 0.08, "dimensions_of_bonding": 3, "is_polar": false, "nearest_neighbours_Å": {"Ca–N": 2.27, "Sn–Sn": 3.12, "Ca–Ge": 3.24}, "neighbours": {"Ca1": "2 N at 2.44 Å (180° apart), 8 Ca (4 at 3.28 and 4 at 3.30 Å) and 4 Ge at 3.42 Å", "Ca2": "1 N at 2.27 Å, 6 Sn (2 at 3.34 and 4 at 3.44 Å) and 6 Ca (2 at 3.42, 2 at 3.50 and 2 at 3.52 Å)", "Ca3 and Ca4": "2 N at 2.40 to 2.46 Å (168 to 172° apart), 8 Ca at 3.28 to 3.52 Å, 2 Ge at 3.24 to 3.34 Å and 2 Sn at 3.66 to 3.69 Å", "Sn": "2 Sn at 3.12 Å and 10 Ca at 3.34 to 3.69 Å", "Ge": "12 Ca (4 at 3.24, 4 at 3.34 and 4 at 3.42 Å) [cuboctahedron]", "N": "6 Ca at 2.27 to 2.46 Å [NCa₆ octahedron, angles 84 to 96°]"}, "lowest_mixture_of_other_formulas": [{"formula": "Ca7Sn3N2", "space_group": "Cmmm", "share_of_atoms": 0.667, "formation_energy_eV_per_atom": -0.953, "structure_is_from": "Alexandria"}, {"formula": "Ca7Ge3N2", "space_group": "Cmmm", "share_of_atoms": 0.333, "formation_energy_eV_per_atom": -0.856, "structure_is_from": "Alexandria"}], "energy_above_that_mixture_meV_per_atom": -6}, "notes_on_the_results": {"notes": ["The formation energy is relative to fcc Ca, grey Sn, diamond Ge and N₂ molecules.", "The relaxed crystal is itself among the listed phases, one from OQMD.", "No moments survive from a start with parallel spins.", "It has no gap, as the valence and conduction bands overlap, by at least 0.53 eV.", "With spin–orbit coupling it has no gap, as the valence and conduction bands overlap by at least 0.48 eV. Without it there is none, as they overlap by at least 0.53 eV. The two overlaps come from different k-points, so a change in them needn't all be the coupling's."]}, "run_times": {"relaxation_and_ground_state": ["The learned potential PET-MAD, first guess at the structure, which DFT may not use (12 atoms): 10 s on 4 vCPUs (Intel Xeon).", "r²SCAN single point, 2 runs (12 atoms): 14 s (189 k-points, light settings) and 16 s (30 k-points, spin-polarised) on 4 vCPUs (AMD EPYC).", "r²SCAN single point, 2 runs (12 atoms): 11 s (384 k-points) and 13 s (189 k-points, spin-polarised, light settings) on 16 vCPUs (AMD EPYC).", "r²SCAN relaxation (12 atoms, 160 k-points, 6 steps): 16 s on 16 vCPUs (AMD EPYC).", "r²SCAN single point with band energies, 2 runs (12 atoms, 160 k-points): 11 s (bands at 150 k-points) and 19 s (bands at 458 k-points) on 16 vCPUs (AMD EPYC).", "r²SCAN single point with band energies, 2 runs (12 atoms, 160 k-points): 20 s (bands at 10 k-points) and 22 s (bands at 17 k-points) on 4 vCPUs (AMD EPYC).", "r²SCAN single point with density of states (12 atoms, 72 k-points, 576-point k-mesh for the density of states): 18 s on 16 vCPUs (AMD EPYC).", "r²SCAN+SOC single point with density of states (12 atoms, 72 k-points, 576-point k-mesh for the density of states): 29 s on 16 vCPUs (AMD EPYC).", "r²SCAN+SOC single point with band energies (12 atoms, 72 k-points, bands at 14 k-points): 15 s on 16 vCPUs (AMD EPYC).", "Together these used 41 vCPU-minutes."]}}